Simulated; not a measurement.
{"series": "CH3C(C)CHC(C)CH3* → CH3C(C)CHC(C)CH2* + H* on Ru(0001)", "what_changes": "the layer that covers the face", "about": "These values are gathered from the members' own records, and the series may have further members that aren't given here. A pair of members is compared in the methods that have both. The methods disagree on it if two put it in opposite orders, each by more than any stated margin, and it's otherwise too close to tell if one is within that margin. Signs are counted likewise. A percentage is null where the mean size is within the margin. Agreement between methods doesn't show that they're right.", "quantities": [{"quantity": "the top above the reactants, in eV", "methods_and_checks": ["Plane-wave PAW DFT. rev-vdW-DF2 made the structures and vibrations, from starts that learned potentials proposed, and r²SCAN+rVV10, optB88-vdW and RPBE are single points on those structures. optB88-vdW is close kin to rev-vdW-DF2, so their agreement shows little. RPBE has no dispersion, so it binds large fragments too weakly, to the slab and to each other. A star marks what is adsorbed. Energies are electronic, with no zero-point energy unless they say so. PET-MAD ran with D3 dispersion. A covered cell keeps its whole layer, and no barrier to getting through that is counted. Against 15 barriers of small molecules on Ru, Rh, Ir and NiAl, derived from measurements (three are those of functionals that match molecular beams, one of them RPBE), the mean absolute error was 0.41 eV (46% of the mean size) in rev-vdW-DF2, 0.50 (55%) in r²SCAN+rVV10, 0.35 (39%) in optB88-vdW and 0.16 (18%) in RPBE. On average rev-vdW-DF2 put the 7 from the gas 0.56 eV (77%) too low, the 5 splittings on the surface 0.29 eV (31%) too low and the 3 recombinations 0.28 eV (22%) too high. In rev-vdW-DF2, 29 differences between them of over 0.2 eV (0.87 on average) were 58% off, and 86% had the right sign. So rev-vdW-DF2 missed our pass mark (0.2 eV and 25%, with differences under 50% off and 85% right in sign). RPBE met it. Trends between faces are barely tested. No measured case had a halogen, a precursor or a large ligand, or was on Mo or a silicide. That check is of clean faces. Among spectators only two values were checked, water's binding among O on Ru and CO's barrier to burning among O on Rh (with 0.44 of a layer, against the measured 0.5), and the mean absolute error was 0.18 eV (20% of the mean size) in rev-vdW-DF2, 0.33 (37%) in r²SCAN+rVV10, 0.18 (21%) in optB88-vdW and 0.27 (30%) in RPBE. These are too few for a pass."], "members": [{"member": "none", "rev-vdW-DF2": 1.02, "r²SCAN+rVV10": 1.06, "optB88-vdW": 1.13, "RPBE": 1.23}, {"member": "O*, 4 in the cell, or 3.9 a nm²", "note": "Its own record lists doubts. ", "rev-vdW-DF2": 1.05, "r²SCAN+rVV10": 1.09, "optB88-vdW": 1.14, "RPBE": 1.25}], "agreement": {"margin": 0.05, "all methods but RPBE": {"on_each_member's_sign": {"agree": 2, "disagree": 0}, "on_each_pair's_order": {"agree": 0, "disagree": 0, "too_close_to_tell": 1}}, "all methods": {"on_each_member's_sign": {"agree": 2, "disagree": 0}, "on_each_pair's_order": {"agree": 0, "disagree": 0, "too_close_to_tell": 1}}, "r²SCAN+rVV10 against rev-vdW-DF2": {"on_each_member's_sign": {"agree": 2, "disagree": 0}, "on_each_pair's_order": {"agree": 0, "disagree": 0, "too_close_to_tell": 1}, "mean_difference": 0.04, "mean_absolute_difference_as_percent_of_the_mean_size": 3.9, "mean_absolute_difference_in_changes_between_members_as_percent_of_their_mean_size": null}, "optB88-vdW against rev-vdW-DF2": {"on_each_member's_sign": {"agree": 2, "disagree": 0}, "on_each_pair's_order": {"agree": 0, "disagree": 0, "too_close_to_tell": 1}, "mean_difference": 0.1, "mean_absolute_difference_as_percent_of_the_mean_size": 9.7, "mean_absolute_difference_in_changes_between_members_as_percent_of_their_mean_size": null}, "RPBE against rev-vdW-DF2": {"on_each_member's_sign": {"agree": 2, "disagree": 0}, "on_each_pair's_order": {"agree": 0, "disagree": 0, "too_close_to_tell": 1}, "mean_difference": 0.205, "mean_absolute_difference_as_percent_of_the_mean_size": 19.8, "mean_absolute_difference_in_changes_between_members_as_percent_of_their_mean_size": null}}}]}